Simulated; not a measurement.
{"formula": "Na2CuHgBr6", "space_group": "P1", "property": "relaxed structure and formation energy", "method": {"name": "r²SCAN+U+rVV10 (U = 3 eV on Cu)", "program": "dft", "known_error": "On oxides, oxysalts and halides of mono- and divalent Cu in our tests, each left out of the fit of its elements' energies, it missed measured formation enthalpies by 0.02 eV per atom on average. Its competing phases and elements may have used any of our builds. Put on one zero, their energies agreed within 0.13 meV per atom in nine of ten, but about one magnetic run in fifty ended in another state."}, "notes": ["A learned potential took the relaxation's first steps, and DFT finished it. No distortion of lower symmetry was looked for, except any that an order of spins or orbitals brings, so the crystal may be unstable against one.", "The values with spin–orbit coupling rest on a further run, with no atom moved and the spins started along c. All the others leave it out.", "The hull is built from a list of measured and predicted phases of these elements, in the same method. Most of those were relaxed by a learned potential and then loosely by DFT, which in a few left the potential's cell as it was.", "The energies of the metals with a U, and of O₂, F₂ and Cl₂, each have a shift that is fitted to measured formation enthalpies.", "A label such as Na1 counts that element's sites, in the structure's order.", "The formation energy is relative to bcc Na, Cu's fitted energy, solid Hg and solid Br₂.", "Our list of phases has no other structure of this formula, so none was compared.", "Its gap is called direct or indirect in the zone of the magnetic cell, which is twice as large as the crystal's primitive cell and folds its bands.", "In our tests on five chlorides and bromides, the gap in r²SCAN with a U was up to 1.5 eV too narrow.", "r²SCAN+U+rVV10 can choose the wrong magnetic order, or give one to a crystal that really has none."], "caution": "Some of these results are doubtful; see the notes after them.", "values": {"formation_energy_eV_per_atom": -0.965, "energy_above_hull_meV_per_atom": 53, "band_gap_eV": 0.98, "gap_is_direct": false, "least_direct_gap_eV": 1.04, "density_g_per_cm3": 4.68, "volume_Å3_per_atom": 27.99, "magnetic_order": "antiferromagnetic", "kind_of_order_is_decided_in_this_method": true, "net_moment_μB_per_formula_unit": 0.0, "formation_energy_with_spin_orbit_eV_per_atom": -0.961, "band_gap_with_spin_orbit_eV": 0.95, "dimensions_of_bonding": 3, "is_polar": true, "nearest_neighbours_Å": {"Cu–Br": 2.43, "Hg–Br": 2.51, "Na–Br": 2.85}, "neighbours": {"Na1": "6 Br at 2.85 to 3.07 Å [NaBr₆ octahedron, angles 74 to 104°]", "Na2": "6 Br at 2.87 to 3.12 Å [NaBr₆ octahedron, angles 70 to 110°]", "Cu": "6 Br (4 at 2.43 to 2.46 and 2 at 3.00 to 3.18 Å) [CuBr₆ octahedron, uneven bonds, angles 85 to 96°]", "Hg": "6 Br (2 at 2.51 to 2.54 and 4 at 2.99 to 3.21 Å, the nearest two 172° apart)", "Br1, Br3, Br4 and Br6": "1 Cu at 2.43 to 2.46 Å, 2 Na at 2.85 to 3.07 Å and 1 Hg at 2.99 to 3.21 Å", "Br2 and Br5": "1 Hg at 2.51 to 2.54 Å, 2 Na at 2.89 to 3.12 Å and 1 Cu at 3.00 to 3.18 Å"}, "shortest_distances_of_other_pairs_Å": {"Na–Cu": 3.68, "Na–Hg": 3.68}, "lowest_mixture_of_other_formulas": [{"formula": "NaBr", "space_group": "Fm-3m", "share_of_atoms": 0.4, "formation_energy_eV_per_atom": -1.8, "structure_is_from": "the Materials Project"}, {"formula": "CuBr2", "space_group": "C2/m", "share_of_atoms": 0.3, "formation_energy_eV_per_atom": -0.451, "structure_is_from": "the Materials Project"}, {"formula": "HgBr2", "space_group": "Cmc2_1", "share_of_atoms": 0.3, "formation_energy_eV_per_atom": -0.542, "structure_is_from": "the Materials Project"}], "energy_above_that_mixture_meV_per_atom": 53}, "structure": {"cell": {"a": 6.845, "b": 7.101, "c": 7.303, "alpha": 67.04, "beta": 64.49, "gamma": 64.53}, "sites": [["Na", "1a", 0, 0, 0], ["Na", "1a", 0.4579, 0.5271, 0.5273], ["Cu", "1a", 0.6723, 0.6806, 0.9511], ["Hg", "1a", 0.1819, 0.2007, 0.4248], ["Br", "1a", 0.3119, 0.6016, 0.1703], ["Br", "1a", 0.407, 0.0962, 0.6681], ["Br", "1a", 0.5852, 0.8982, 0.1855], ["Br", "1a", 0.7614, 0.4358, 0.7479], ["Br", "1a", 0.9143, 0.2946, 0.2284], ["Br", "1a", 1.0073, 0.7936, 0.7197]], "relaxed_in": "r²SCAN+U+rVV10 (U = 3 eV on Cu)", "before_relaxation": {"source": "a calculated one from the Alexandria database", "space_group": "P1", "cell": {"a": 7.019, "b": 7.316, "c": 7.498, "alpha": 68.96, "beta": 64.52, "gamma": 65.87}, "sites": [["Na", "1a", 0, 0, 0], ["Na", "1a", 0.446, 0.5485, 0.5322], ["Cu", "1a", 0.6676, 0.6849, 0.958], ["Hg", "1a", 0.17, 0.2222, 0.4204], ["Br", "1a", 0.3099, 0.6165, 0.1701], ["Br", "1a", 0.3882, 0.1232, 0.6546], ["Br", "1a", 0.5862, 0.8964, 0.1905], ["Br", "1a", 0.7488, 0.4423, 0.7598], ["Br", "1a", 0.9142, 0.3013, 0.2297], ["Br", "1a", 0.9891, 0.8028, 0.7244]]}}, "notes_on_the_results": {"notes": ["Through its 6 Br, Na1 shares a face with 1 Hg, edges with 3 Cu, and corners with 6 Na (Na–Br–Na 114 to 131°) and 3 Hg. Through its 6 Br, Na2 shares a face with 1 Cu, edges with 3 Hg, and corners with 6 Na (Na–Br–Na 114 to 131°) and 3 Cu. Through its 6 Br, Cu shares a face with 1 Na, edges with 3 Na, and corners with 3 Na and 6 Hg. Through its 6 Br, Hg shares a face with 1 Na, edges with 3 Na, and corners with 3 Na and 6 Cu.", "Occupations of the d shells' natural orbitals, out of 1 for each spin, with U = 3 eV on Cu: Cu, majority 1.00 × 3, 0.99 × 2 and minority 1.00 × 3, 0.99, 0.57.", "The electrons with a U may settle in several states, and this is the lowest that a search found in this cell."]}, "run_times": {"relaxation_and_ground_state": ["The learned potential PET-MAD, first guess at the structure, which DFT may not use (10 atoms): 14 s on 4 vCPUs (AMD EPYC).", "r²SCAN+U+rVV10 single point, 18 runs (spin-polarised): from 7 s (20 atoms, 12 k-points, light settings) to 44 s (20 atoms, 72 k-points) on 16 vCPUs (Intel Xeon), summing to 5.0 min.", "r²SCAN+U+rVV10 single point (10 atoms, 48 k-points, light settings): 13 s on 4 vCPUs (AMD EPYC).", "r²SCAN+U+rVV10 search for the lowest filling of the orbitals, 2 runs (spin-polarised, light settings): 17 s (10 atoms, 12 k-points) and 26 s (20 atoms, 6 k-points) on 4 vCPUs (AMD EPYC).", "r²SCAN+U+rVV10 relaxation (10 atoms, 80 k-points, spin-polarised, 6 steps): 58 s on 16 vCPUs (Intel Xeon).", "r²SCAN+U+rVV10 single point with band energies, 4 runs (20 atoms, spin-polarised): from 23 s (24 k-points, bands at 15 k-points) to 3.1 min (72 k-points, bands at 145 k-points) on 16 vCPUs (Intel Xeon), summing to 6.5 min.", "r²SCAN+U+rVV10+SOC single point with band energies (20 atoms, 24 k-points, bands at 15 k-points): 94 s on 16 vCPUs (Intel Xeon).", "Together these used 3.8 vCPU-hours."]}}